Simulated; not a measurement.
{"formula": "ZrTaAl2", "space_group": "Pnma", "property": "relaxed structure and formation energy", "method": {"name": "r²SCAN", "program": "dft", "known_error": "On alloys and other crystals with few anions or none in our tests, it missed measured formation enthalpies by 0.05 eV per atom and volumes by 1.5% on average. Its competing phases and elements may have used any of our builds. Put on one zero, their energies agreed within 0.13 meV per atom in nine of ten, but about one magnetic run in fifty ended in another state."}, "notes": ["A learned potential took the relaxation's first steps, and DFT finished it. No distortion of lower symmetry was looked for, except any that an order of spins or orbitals brings, so the crystal may be unstable against one.", "The values with spin–orbit coupling rest on a further run, with no atom moved. All the others leave it out.", "The hull is built from a list of measured and predicted phases of these elements, in the same method. Most of those were relaxed by a learned potential and then loosely by DFT, which in a few left the potential's cell as it was.", "In our tests the cohesive energies of 22 transition metals missed by 0.4 eV per atom on average, and a compound carries its elements' errors in proportion.", "The states at the Fermi level are averaged over about 0.1 eV.", "A label such as Al1 counts that element's sites, in the structure's order.", "The formation energy is relative to ω-Zr (lower in r²SCAN than its usual form), bcc Ta and fcc Al.", "Our list of phases has no other structure of this formula, so none was compared."], "values": {"formation_energy_eV_per_atom": -0.364, "energy_above_hull_meV_per_atom": 113, "cohesive_energy_eV_per_atom": 5.57, "band_gap_eV": 0.0, "states_at_fermi_level_per_eV_per_atom": 0.41, "unenhanced_sommerfeld_coefficient_mJ_per_K2_per_mol_of_atoms": 0.96, "density_g_per_cm3": 7.41, "volume_Å3_per_atom": 18.28, "magnetic_order": "none", "formation_energy_with_spin_orbit_eV_per_atom": -0.365, "band_gap_with_spin_orbit_eV": 0.0, "states_at_fermi_level_with_spin_orbit_per_eV_per_atom": 0.42, "dimensions_of_bonding": 3, "is_polar": false, "nearest_neighbours_Å": {"Al–Al": 2.61, "Ta–Al": 2.76, "Zr–Al": 2.81}, "neighbours": {"Zr": "7 Al at 2.81 to 3.13 Å, 5 Ta (2 at 3.19, 2 at 3.20 and 1 at 3.53 Å) and 2 Zr at 3.72 Å", "Ta": "5 Al at 2.76 to 2.89 Å, 2 Ta at 2.81 Å and 5 Zr (2 at 3.19, 2 at 3.20 and 1 at 3.53 Å)", "Al1": "3 Al (2 at 2.61 and 1 at 2.73 Å), 2 Ta at 2.78 and 2.89 Å and 4 Zr (2 at 2.81 and 2 at 2.90 Å)", "Al2": "3 Al (2 at 2.61 and 1 at 2.73 Å), 3 Ta (2 at 2.76 and 1 at 2.80 Å) and 3 Zr (2 at 2.95 and 1 at 3.13 Å)"}, "lowest_mixture_of_other_formulas": [{"formula": "Ta2Al", "space_group": "P4_2/mnm", "share_of_atoms": 0.375, "formation_energy_eV_per_atom": -0.302, "structure_is_from": "the Materials Project"}, {"formula": "Zr6Al7", "space_group": "R-3m", "share_of_atoms": 0.325, "formation_energy_eV_per_atom": -0.558, "structure_is_by_analogy": true}, {"formula": "ZrAl2", "space_group": "P6_3/mmc", "share_of_atoms": 0.3, "formation_energy_eV_per_atom": -0.607, "structure_is_from": "the Materials Project"}], "energy_above_that_mixture_meV_per_atom": 113}, "structure": {"cell": {"a": 7.341, "b": 3.716, "c": 10.722}, "sites": [["Zr", "4c", 0.2284, 0.25, 0.1988], ["Ta", "4c", 0.4521, 0.25, 0.9073], ["Al", "4c", 0.0707, 0.25, 0.8391], ["Al", "4c", 0.3005, 0.25, 0.4862]], "relaxed_in": "r²SCAN", "before_relaxation": {"source": "a calculated one from the Alexandria database", "space_group": "Pnma", "cell": {"a": 7.371, "b": 3.738, "c": 10.722}, "sites": [["Zr", "4c", 0.2292, 0.25, 0.1991], ["Ta", "4c", 0.4514, 0.25, 0.9076], ["Al", "4c", 0.0699, 0.25, 0.8392], ["Al", "4c", 0.2998, 0.25, 0.4868]]}}, "notes_on_the_results": {"notes": ["No lower state came from starting with parallel or opposed spins."]}, "run_times": {"relaxation_and_ground_state": ["The learned potential PET-MAD, first guess at the structure, which DFT may not use (16 atoms): 16 s on 4 vCPUs (AMD EPYC).", "r²SCAN single point, 3 runs (16 atoms): from 21 s (144 k-points, light settings) to 44 s (36 k-points, spin-polarised) on 4 vCPUs (Intel Xeon), summing to 88 s.", "r²SCAN single point, 9 runs: from 9 s (16 atoms, 120 k-points, spin-polarised, light settings) to 42 s (32 atoms, 72 k-points, spin-polarised, light settings) on 16 vCPUs, summing to 3.2 min.", "r²SCAN relaxation (16 atoms, 144 k-points, 7 steps): 13 s on 16 vCPUs (AMD EPYC).", "r²SCAN single point with band energies (16 atoms, 162 k-points, bands at 167 k-points): 9 s on 16 vCPUs (AMD EPYC).", "r²SCAN single point with density of states (16 atoms, 72 k-points, 576-point k-mesh for the density of states): 11 s on 16 vCPUs (AMD EPYC).", "r²SCAN+SOC single point with density of states (16 atoms, 72 k-points, 576-point k-mesh for the density of states): 44 s on 16 vCPUs (Intel Xeon).", "Together these used 78 vCPU-minutes."]}}